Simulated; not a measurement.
{"formula": "BaAg2SiSe4", "space_group": "I-42m", "property": "relaxed structure and formation energy", "method": {"name": "r²SCAN+rVV10", "program": "dft", "known_error": "On compounds with a large volume per atom in our tests, it missed measured formation enthalpies by 0.06 eV per atom and volumes by 1.7% on average. Its competing phases and elements may have used one too. Put on one zero, their energies agreed within 0.13 meV per atom in nine of ten, but about one magnetic run in fifty ended in another state."}, "notes": ["A learned potential took the relaxation's first steps, and DFT finished it. No distortion of lower symmetry was looked for, except any that an order of spins or orbitals brings, so the crystal may be unstable against one.", "The hull is built from a list of measured and predicted phases of these elements, in the same method. Most of those were relaxed by a learned potential and then loosely by DFT, which in a few left the potential's cell as it was.", "In our tests the cohesive energies of 22 transition metals missed by 0.4 eV per atom on average, and a compound carries its elements' errors in proportion.", "r²SCAN+rVV10 puts Cu's and Ag's filled d levels too high, so such a compound's gap is typically 0.6 to 1.1 eV too narrow, and can close."], "caution": "Some of these results are doubtful; see the notes after them.", "structure": {"cell": {"a": 7.073, "c": 8.221}, "sites": [["Ag", "4d", 0, 0.5, 0.25], ["Ba", "2a", 0, 0, 0], ["Si", "2b", 0, 0, 0.5], ["Se", "8i", 0.1887, 0.1887, 0.3458]], "relaxed_in": "r²SCAN+rVV10", "before_relaxation": {"source": "a calculated one from the Open Quantum Materials Database", "space_group": "I-42m", "cell": {"a": 7.139, "c": 8.31}, "sites": [["Ag", "4d", 0, 0.5, 0.25], ["Ba", "2a", 0, 0, 0], ["Si", "2b", 0, 0, 0.5], ["Se", "8i", 0.1887, 0.1887, 0.3457]]}}, "values": {"formation_energy_eV_per_atom": -0.917, "energy_above_hull_meV_per_atom": 0, "cohesive_energy_eV_per_atom": 3.94, "band_gap_eV": 0.67, "gap_is_direct": false, "least_direct_gap_eV": 1.33, "density_g_per_cm3": 5.63, "volume_Å3_per_atom": 25.7, "magnetic_order": "none", "dimensions_of_bonding": 3, "is_polar": false, "nearest_neighbours_Å": {"Si–Se": 2.27, "Ag–Se": 2.69, "Ba–Se": 3.36}, "neighbours": {"Ag": "4 Se at 2.69 Å [AgSe₄, with angles of 95 and 146°]", "Ba": "8 Se (4 at 3.36 and 4 at 3.41 Å) [BaSe₈ triangular dodecahedron]", "Si": "4 Se at 2.27 Å [SiSe₄ tetrahedron]", "Se": "1 Si at 2.27 Å, 2 Ag at 2.69 Å and 2 Ba at 3.36 and 3.41 Å"}, "lowest_mixture_of_other_formulas": [{"formula": "Ag8SiSe6", "space_group": "Pmn2_1", "share_of_atoms": 0.469, "formation_energy_eV_per_atom": -0.23, "structure_is_from": "Alexandria"}, {"formula": "Ba2SiSe4", "space_group": "P2_1/m", "share_of_atoms": 0.438, "formation_energy_eV_per_atom": -1.718, "structure_is_from": "the Materials Project"}, {"formula": "SiSe2", "space_group": "P2_1/c", "share_of_atoms": 0.094, "formation_energy_eV_per_atom": -0.504, "structure_is_by_analogy": true}], "energy_above_that_mixture_meV_per_atom": -10}, "measured": ["Measured: band gap 1.83 eV (tetragonal).", "Measured: density 5.631 g/cm³ (tetragonal, calculated from X-ray cell)."], "notes_on_the_results": {"notes": ["With a gap as narrow as this crystal's, r²SCAN+rVV10 can put the wrong valley lowest, as it does in Ge.", "Through its 4 Se, Ag shares edges with 4 Ba, and corners with 4 Ag (Ag–Se–Ag 136°) and 4 Si. Through its 8 Se, Ba shares edges with 8 Ag and 2 Si, and corners with 8 Ba and 4 Si. Through its 4 Se, Si shares edges with 2 Ba, and corners with 8 Ag and 4 Ba.", "The formation energy is relative to fcc Ag, bcc Ba, diamond Si and trigonal Se.", "The SiSe₂ in the mixture lies 15 meV per atom below a measured form, which is in space group Ibam (COD 2107125).", "Another structure of this formula, one from OQMD in space group I222, lies 3 meV per atom below the crystal, which counts as a tie, and has nearly the same volume.", "No moments survive from a start with parallel spins.", "The band gap is indirect, from the zone-boundary point k = (0, 0, 1) to Γ. The least direct gap lies at the zone-boundary point k = (0, 0, 1). Here k is in the reciprocal axes of the conventional cell."]}, "run_times": {"relaxation_and_ground_state": ["r²SCAN+rVV10 single point, 3 runs (8 atoms): from 10 s (192 k-points) to 13 s (6×6×6 k-mesh) on 4 vCPUs (AMD EPYC), summing to 35 s.", "r²SCAN+rVV10 relaxation, 2 runs (8 atoms): 10 s (5×5×5 k-mesh, 2 steps) and 14 s (75 k-points, 5 steps) on 4 vCPUs (AMD EPYC).", "r²SCAN+rVV10 single point with band energies, 2 runs (8 atoms, 5×5×5 k-mesh): 9 s (bands at 6 k-points) and 20 s (bands at 66 k-points) on 4 vCPUs (AMD EPYC).", "Together these used 5.9 vCPU-minutes."]}}